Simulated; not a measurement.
{"formula": "YbNiO3", "space_group": "P2_1/c", "property": "relaxed structure and formation energy", "method": {"name": "r²SCAN+U (U = 2.4 eV on Ni)", "program": "our DFT code", "known_error": "On oxides and halides with a U in our tests, it missed measured formation enthalpies by 0.03 eV per atom and volumes by 1% on average."}, "notes": ["The values with spin–orbit coupling rest on a further run, with no atom moved and the spins started along c. All the others leave it out. In our tests on six compounds, our DFT code and VASP differed by 0.01 eV per atom on average in the coupling's effect on the formation energy.", "The hull is built from a list of measured and predicted phases of these elements, in the same method. Most of those were relaxed by a learned potential and then loosely by DFT, which in a few left the potential's cell as it was.", "The energies of the metals with a U, and of O₂, F₂ and Cl₂, each have a shift that is fitted to measured formation enthalpies.", "A label such as Ni1 counts that element's sites, in the structure's order.", "The formation energy is relative to fcc Yb, Ni's fitted energy and O₂'s fitted energy.", "r²SCAN binds trivalent Yb too weakly, by about 0.6 eV for each Yb atom beyond its usual error, and divalent YbCl₂ by 0.4, in our tests against measurement. It also puts Yb's filled 4f levels too high, which narrows the gap of a compound of divalent Yb or closes it.", "Beside the open 4f shell of trivalent Ce, Eu or Yb, the gap in r²SCAN+U usually opens at the 4f levels, and was 4 to 8 times too narrow in our tests on five oxides.", "r²SCAN+U can choose the wrong magnetic order, or give one to a crystal that really has none."], "caution": "Some of these results are doubtful; see the notes after them.", "structure": {"cell": {"a": 5.139, "b": 5.475, "c": 8.975, "beta": 124.86}, "sites": [["Yb", "4e", 0.2269, 0.0751, 0.7491], ["Ni", "2a", 0, 0, 0], ["Ni", "2d", 0.5, 0, 0.5], ["O", "4e", 0.1451, 0.1899, 0.4459], ["O", "4e", 0.2572, 0.7035, 0.4429], ["O", "4e", 0.3666, 0.0355, 0.2561]], "relaxed_in": "r²SCAN+U (U = 2.4 eV on Ni)", "before_relaxation": {"source": "a measured one from the Crystallography Open Database", "space_group": "P2_1/c", "cell": {"a": 5.13, "b": 5.5, "c": 8.946, "beta": 124.86}, "sites": [["Yb", "4e", 0.23, 0.0764, 0.7504], ["Ni", "2a", 0, 0, 0], ["Ni", "2d", 0.5, 0, 0.5], ["O", "4e", 0.1426, 0.1877, 0.4476], ["O", "4e", 0.2619, 0.7008, 0.4446], ["O", "4e", 0.3621, 0.0363, 0.2547]]}}, "values": {"formation_energy_eV_per_atom": -2.276, "energy_above_hull_meV_per_atom": 5, "band_gap_eV": 0.27, "gap_is_direct": false, "least_direct_gap_eV": 0.29, "density_g_per_cm3": 8.97, "volume_Å3_per_atom": 10.36, "magnetic_order": "ferrimagnetic", "kind_of_order_is_decided_in_this_method": true, "net_moment_μB_per_formula_unit": 0.0, "formation_energy_with_spin_orbit_eV_per_atom": -2.301, "band_gap_with_spin_orbit_eV": 0.27, "dimensions_of_bonding": 3, "is_polar": false, "nearest_neighbours_Å": {"Ni–O": 1.89, "Yb–O": 2.2}, "neighbours": {"Yb": "8 O at 2.20 to 2.61 Å [1 more O at 3.08 Å]", "Ni1": "6 O (2 at 1.98, 2 at 2.01 and 2 at 2.02 Å) [NiO₆ octahedron]", "Ni2": "6 O (2 at 1.89, 2 at 1.91 and 2 at 1.93 Å) [NiO₆ octahedron]", "O1": "2 Ni at 1.91 and 2.02 Å (146° apart) and 3 Yb (1 at 2.24, 1 at 2.41 and 1 at 2.58 Å)", "O2": "2 Ni at 1.93 and 2.01 Å (145° apart) and 3 Yb (1 at 2.25, 1 at 2.39 and 1 at 2.61 Å)", "O3": "2 Ni at 1.89 and 1.98 Å (144° apart) and 2 Yb at 2.20 and 2.24 Å"}, "shortest_distances_of_other_pairs_Å": {"Yb–Ni": 2.96, "Yb–Yb": 3.6, "Ni–Ni": 3.68}, "lowest_mixture_of_other_formulas": [{"formula": "Ni7O8", "space_group": "Fm-3m", "share_of_atoms": 0.429, "formation_energy_eV_per_atom": -1.166, "structure_is_from": "our own calculations"}, {"formula": "YbO2", "space_group": "C2/m", "share_of_atoms": 0.429, "formation_energy_eV_per_atom": -2.973, "structure_is_by_analogy": true}, {"formula": "Yb2O3", "space_group": "Ia-3", "share_of_atoms": 0.143, "formation_energy_eV_per_atom": -3.558, "structure_is_from": "the Materials Project"}], "energy_above_that_mixture_meV_per_atom": 5}, "measured": ["Measured at an unlisted temperature: a = 5.130 Å, b = 5.500 Å, c = 8.946 Å and β = 124.86° (Alonso et al., Physical Review B 61, 1756, 2000; COD 1525571). The relaxed volume is the same. In the measured cell, the relaxed fractional coordinates put every atom within 0.03 Å of its measured place.", "Measured: volume 10.35 Å³/atom (diffraction)."], "notes_on_the_results": {"notes": ["DFT reaches this structure both by itself and after a learned potential has taken the relaxation's first steps. No distortion of lower symmetry was looked for, except any that an order of spins or orbitals brings, so the crystal may be unstable against one.", "Through its 8 O, Yb shares faces with 2 Ni, edges with 4 Yb and 4 Ni, and corners with 6 Yb and 2 Ni. Through its 6 O, each Ni shares faces with 2 Yb, edges with 4 Yb, and corners with 2 Yb and 6 Ni (Ni–O–Ni 144 to 146°).", "Another structure of this formula, one from the Materials Project in space group Pnma, lies 4 meV per atom above the crystal, which counts as a tie, and has nearly the same volume.", "Occupations of the d shells' natural orbitals, out of 1 for each spin, with U = 2.4 eV on Ni: Ni1, majority 1.00 × 2, 0.99, 0.94, 0.92 and minority 0.99 × 3, 0.21, 0.19; Ni2, majority 1.00 × 2, 0.99, 0.74, 0.71 and minority 1.00 × 2, 0.99, 0.37, 0.34.", "The electrons with a U may settle in several states, and this is the lowest that a search found in this cell.", "The band gap is indirect, from the zone-boundary point k = (0.5, 0, 0) to a point near k = (0.28, 0.38, −0.39). Both edges of the gap belong to the spin of the negative moments. The least direct gap within one spin lies at the zone-boundary point k = (0.5, 0, 0). Here k is in the reciprocal axes of the conventional cell.", "Spin–orbit coupling changes the gap by at most a third, and on average narrows the direct gaps by under a third of the least one, so the bands are taken not to be inverted by it."]}, "run_times": {"relaxation_and_ground_state": ["Our DFT code, r²SCAN+U single point, with its SCF unconverged, 11 runs (20 atoms, spin-polarised): from 2.2 min (36 k-points) to 5.5 min (48 k-points) on 4 vCPUs (AMD EPYC), summing to 46 min.", "Our DFT code, r²SCAN+U single point, with its SCF unconverged, 3 runs (96 k-points, spin-polarised): from 5.3 min (20 atoms, light settings) to 7.1 min (40 atoms) on 16 vCPUs (AMD EPYC), summing to 18 min.", "Our DFT code, r²SCAN+U single point, 65 runs (spin-polarised): from 57 s (20 atoms, 96 k-points, light settings) to 18 min (40 atoms, 48 k-points, light settings) on 16 vCPUs, summing to 5.2 h.", "Our DFT code, r²SCAN+U single point, 19 runs (20 atoms): from 39 s (96 k-points, light settings) to 8.6 min (36 k-points, spin-polarised) on 4 vCPUs (AMD EPYC), summing to 64 min.", "Our DFT code, r²SCAN+U single point (40 atoms, 96 k-points, spin-polarised): 39 min on 32 vCPUs (AMD EPYC).", "Our DFT code, r²SCAN+U search for the lowest filling of the orbitals, 5 runs (20 atoms, 12 k-points, spin-polarised, light settings): 81 s to 9.7 min each on 4 vCPUs (AMD EPYC), summing to 29 min.", "Our DFT code, r²SCAN+U relaxation, 6 runs (20 atoms, spin-polarised): from 5.5 min (200 k-points, 2 steps) to 28 min (200 k-points, 18 steps) on 16 vCPUs (AMD EPYC), summing to 63 min.", "Our DFT code, r²SCAN+U relaxation, 2 runs (spin-polarised): 5.4 min (20 atoms, 192 k-points, 2 steps) and 31 min (40 atoms, 48 k-points, 6 steps) on 32 vCPUs (AMD EPYC).", "Our DFT code, r²SCAN+U relaxation, with its SCF unconverged, 3 runs (spin-polarised): from 83 s (20 atoms, 54 k-points) to 4.2 min (40 atoms, 48 k-points) on 16 vCPUs (AMD EPYC), summing to 9.7 min.", "Our DFT code, r²SCAN+U single point with band energies, 4 runs (20 atoms, spin-polarised): from 78 s (60 k-points, bands at 17 k-points) to 4.4 min (192 k-points, bands at 201 k-points) on 16 vCPUs (AMD EPYC), summing to 13 min.", "Our DFT code, r²SCAN+U+SOC single point with band energies, 2 runs (20 atoms, 60 k-points): 40 min (bands at 17 k-points) and 48 min (with a search for the band edges over many further k-points) on 16 vCPUs (AMD EPYC).", "Together these used 184 vCPU-hours."]}}